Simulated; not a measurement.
{"film": "organosilicate glass (SiCOH) with one methyl group to three Si", "guest": "Ir", "charge": "+1", "method": "Plane-wave PAW DFT in our DFT code, at Γ, in fixed periodic cells with one added atom of the guest. Many starts were proposed by a learned potential, and r²SCAN found every structure here, with a cutoff of 330 eV, coarse grids and a held total spin. Energies are single points at those structures, with a free spin and the program's search for lower electronic states, in r²SCAN, r²SCAN+rVV10 and PBEsol at 570 eV, and in HSE06 and DD-PBE0 at 510 eV. (The cutoffs are smooth, and the program's warnings quote their upper ends, 10% higher.) Another method may prefer another site, spin or path than r²SCAN's. DD-PBE0 is PBE0 with 1/ε∞ of exact exchange, here 0.48. A full shell with a wide gap was tested for a magnetic state only in r²SCAN. There is no spin–orbit coupling, and no thermal or zero-point term. A cell's highest filled and lowest empty Kohn–Sham levels are given where they lie at the guest, shifted for its images, which can put them outside the gap.", "cells": "The film is modelled by 5 periodic cells, with no surface, which were chosen from 12 for a low energy and a wide gap. Each was built from chosen groups, with no dangling bond, by Wooten, Winer and Weaire's bond switching on our own rough springs, at a chosen 1.72 g/cm³, so its chemistry is assumed, and a deposited film has more defects. The learned potential PET-MAD-S 1.6 then relaxed each, with or without a brief anneal, and kept whichever of 60 or more local disturbances lowered it, and r²SCAN+rVV10 relaxed it to zero stress. This record uses 3 of them.", "check_against_measurements": "This film and charge haven't been checked. In the method's main check, which it missed, singly charged ions' barriers in SiO₂ and As₂Se₃ were about a quarter too low. Six looser comparisons were from 56% too low to 31% too high, and four disputed or doubtful measurements were missed by factors of 2 to 9.", "known_errors": "Cells' barriers scatter by a median 21% of their mean. A missed chain leaves a barrier too high, and a missed site too low. Searched twice as hard from another seed, 11 barriers under 2.8 eV moved by a mean of 7% (37% at worst). Higher ones are usually too high: 11 moved by a mean of 12% (39% at worst), mostly downwards. The RPA, at r²SCAN's structures, differed from 113 full shells' barriers by a mean of 4%, and VASP's r²SCAN from 14 barriers by 1%. In cells four times as large, 9 barriers at charge +1 moved by a mean of 1.4%, and 3 other saddles weren't found again. Real films have rarer and deeper traps, and other defects, than a few small cells do.", "film_alone": {"atoms_in_a_cell": {"Si": 30, "C": 10, "O": 55, "H": 30}, "density_g_per_cm3": 1.79, "r²SCAN_permittivity_at_Γ_as_a_median_of_three_cells": {"static": 3.27, "optical": 2.07}, "gap_at_Γ_eV": {"r²SCAN": 6.36, "r²SCAN+rVV10": 6.22, "PBEsol": 5.68, "HSE06": 7.25, "DD-PBE0": 10.12}}, "definitions": "A cell's barrier is the highest top on the lowest chain of hops found that takes the guest from its lowest site to a site at least 10 Å away, and counts from the lowest site. The search, in r²SCAN, pulled the guest from the low sites in many directions, ran elastic bands between some of them, converged the saddles that mattered, and relaxed to both sides of each. The other methods were run only at the first site and r²SCAN's one or two highest tops, so they can miss their own highest. It's that atom's own barrier, with no field and no other defect. The charge is the whole cell's, and the barrier has no correction for its images. The film's strain energy is that of its atoms as they stand, with the guest taken away, over the untouched film. Its lasting change compares the last site with the first, each emptied and relaxed. Two of the film's atoms count as bonded up to 0.33 Å over their covalent radii's sum, unless both are Si, Ge, B or P and they share two or more N, O or C neighbours. A bond is listed as broken or made only if their distance also changes by over 0.5 Å, and a metal's contacts with metals, Si or Ge aren't listed.", "this_charge's_mean_energy_over_the_stablest_at_mid-gap_eV": {"r²SCAN": 0.66, "HSE06": 0.51}, "mean_barrier_eV": {"PBEsol": 4.24, "HSE06": 4.19}, "methods_spread_percent_of_r²SCAN's": 2, "methods_agree_on_the_cells'_order": true, "rates": {"about": "log₁₀ of the rate a second of such a move, from each method's mean barrier, with an assumed prefactor of 10¹³ a second, no field, and the film and the charge unchanged. An error of 0.2 eV is 1.5 powers of ten at 400 °C.", "100 °C": {"r²SCAN": -44.4, "r²SCAN+rVV10": -44.4, "PBEsol": -44.3, "HSE06": -43.6, "DD-PBE0": -44.9, "r²SCAN's_slowest_and_fastest_cells": [-56.6, -31.8]}, "400 °C": {"r²SCAN": -18.8, "r²SCAN+rVV10": -18.8, "PBEsol": -18.7, "HSE06": -18.4, "DD-PBE0": -19.1, "r²SCAN's_slowest_and_fastest_cells": [-25.6, -11.8]}}, "by_cell": {"cell 1": {"search": "5 paths that a learned potential proposed, 201 pulls (55 of them drawing together atoms of the film that had lost a bond) and 11 bands met 200 sites and 21 converged saddles, in 16,034 force calls, of which the last 7,894 gained little or nothing.", "barrier_eV": {"r²SCAN+rVV10": 3.27, "PBEsol": 3.05, "HSE06": 3.25, "DD-PBE0": 3.13}, "r²SCAN": {"lowest_site": {"film's_bonds_changed": {"broken": {"Si–C": 1, "C–H": 1}}, "neighbours_Å": "H 1.52, C 1.82, O 2.20, Si 2.34, O 2.39", "guest's_Bader_charge_e": 0.01, "cell's_moment_μB": 0, "highest_filled_level": {"over_the_film's_valence_edge_eV": -0.22, "share_on_the_guest": 0.66}, "lowest_empty_level": {"over_the_film's_valence_edge_eV": 2.83, "share_on_the_guest": 0.38}, "film's_strain_energy_eV": 8.36, "atoms_within_3.6_Å_of_the_guest_xyz": "H 0.78 -0.32 -1.26; C 0.85 -1.39 0.80; O -1.93 0.28 -1.03; Si 2.14 0.90 0.31; O -1.86 0.25 1.48; H 0.51 -1.73 1.78; H 1.66 -1.98 0.36; Si -2.97 0.17 0.29; O 3.09 0.27 -0.86; O 2.06 2.52 0.18; Si -1.36 0.77 2.98; O -0.29 1.94 2.73; O -1.11 3.18 0.57; O 2.92 0.56 1.70; Si -2.19 0.24 -2.69; O -0.81 -0.10 -3.43; O 1.77 -0.33 -3.10"}, "highest_top": {"distance_from_the_lowest_site_Å": 11.7, "film's_bonds_changed_since_then": {"broken": {"C–H": 1}, "made": {"Si–C": 1, "C–H": 1}}, "neighbours_Å": "H 1.51, H 2.14, C 2.15, C 2.21, H 2.23, O 2.25, O 2.60", "guest's_Bader_charge_e": 0.55, "cell's_moment_μB": 0, "highest_filled_level": {"over_the_film's_valence_edge_eV": 0.51, "share_on_the_guest": 0.71}, "lowest_empty_level": {"over_the_film's_valence_edge_eV": 2.66, "share_on_the_guest": 0.52}, "film's_strain_energy_eV": 7.29, "atoms_within_3.6_Å_of_the_guest_xyz": "H 0.53 -1.39 -0.26; H -0.97 -1.22 1.47; C -2.07 -0.05 -0.58; C -0.12 -0.82 2.05; H -0.01 0.26 2.22; O -0.81 2.09 0.15; O -0.59 1.07 -2.30; H 0.77 -1.44 2.05; Si -1.67 1.65 -1.22; H -2.16 -0.82 -1.34; O 1.91 1.92 -0.05; Si 0.64 2.60 0.69; H -2.77 -0.24 0.23; H -2.60 1.23 1.54; O 0.77 2.37 2.27; O 1.85 0.58 -2.82; O 1.15 -3.22 -0.43"}, "hops": [{"top_eV": 2.86, "neighbours_at_the_top_Å": "O 2.03, C 2.09, O 2.21, Si 2.22", "next_site_eV": 0.78, "neighbours_there_Å": "H 1.52, O 2.05, C 2.07, O 2.12, O 2.63", "guest_moves_Å": 3.1, "film's_largest_move_Å": 3.4, "lesser_sites_passed": 3}, {"top_eV": 2.61, "top_is": "the highest point of a pull or a band, as no saddle converged", "neighbours_at_the_top_Å": "O 2.08, O 2.15, O 2.15, C 2.62", "next_site_eV": 0.29, "neighbours_there_Å": "H 1.53, H 1.68, C 2.06, O 2.13, O 2.45, O 2.49, Si 2.61", "guest_moves_Å": 1.2, "film's_largest_move_Å": 3.9, "lesser_sites_passed": 1}, {"top_eV": 2.64, "top_is": "the highest point of a pull or a band, as no saddle converged", "neighbours_at_the_top_Å": "H 1.52, C 2.05, O 2.06, O 2.38", "next_site_eV": 0.82, "neighbours_there_Å": "H 1.53, C 1.80, O 2.31, Si 2.32", "guest_moves_Å": 2.8, "film's_largest_move_Å": 3.5, "lesser_sites_passed": 1}, {"top_eV": 1.88, "neighbours_at_the_top_Å": "H 1.53, C 1.94, O 2.03, O 2.47", "next_site_eV": 0.91, "neighbours_there_Å": "H 1.53, O 2.07, C 2.08, O 2.10, O 2.42", "guest_moves_Å": 1.4, "film's_largest_move_Å": 1.6}, {"top_eV": 2.46, "neighbours_at_the_top_Å": "H 1.92, O 2.10, O 2.11, H 2.12, O 2.25", "next_site_eV": 0.94, "neighbours_there_Å": "H 1.53, O 2.07, C 2.08, O 2.20, O 2.44", "guest_moves_Å": 1.2, "film's_largest_move_Å": 2.9, "lesser_sites_passed": 1}, {"top_is": "the highest point of a pull or a band, as no saddle converged", "neighbours_at_the_top_Å": "H 1.51, H 2.14, C 2.15, C 2.21, H 2.23, O 2.25, O 2.60", "next_site_eV": 1.59, "neighbours_there_Å": "H 1.53, H 1.87, C 2.07, O 2.20, O 2.34", "guest_moves_Å": 4.6, "film's_largest_move_Å": 3.0, "lesser_sites_passed": 5}], "film's_bonds_changed_at_the_end": {"broken": {"C–H": 1}, "made": {"Si–C": 1, "C–H": 1}}, "lasting_change_in_the_film_eV": 0.0}}, "cell 2": {"search": "8 paths that a learned potential proposed, 369 pulls (118 of them drawing together atoms of the film that had lost a bond) and 8 bands met 333 sites and 25 converged saddles, in 24,588 force calls, of which the last 8,030 gained little or nothing.", "barrier_eV": {"r²SCAN+rVV10": 4.37, "PBEsol": 4.69, "HSE06": 4.16, "DD-PBE0": 4.46}, "r²SCAN": {"lowest_site": {"film's_bonds_changed": {"broken": {"Si–C": 1, "C–H": 1}}, "neighbours_Å": "H 1.56, C 1.82, O 2.25, Si 2.31, O 2.45", "guest's_Bader_charge_e": 0.04, "cell's_moment_μB": 0, "highest_filled_level": {"over_the_film's_valence_edge_eV": -0.65, "share_on_the_guest": 0.67}, "lowest_empty_level": {"over_the_film's_valence_edge_eV": 2.37, "share_on_the_guest": 0.32}, "film's_strain_energy_eV": 9.18, "atoms_within_3.6_Å_of_the_guest_xyz": "H -1.01 0.84 -0.84; C -1.46 -0.61 0.89; O 1.77 -1.21 0.69; Si -0.01 2.03 1.09; H -0.34 -1.83 -1.57; O 1.62 0.98 -1.55; H -1.87 -1.60 0.65; H -2.06 -0.05 1.61; C 0.30 -2.67 -1.26; Si 1.98 -2.23 -0.64; O 0.96 2.90 0.11; Si 1.21 2.59 -1.47; O 0.57 1.90 2.60; H -0.25 -3.29 -0.55; Si 2.91 -0.43 1.64; O -1.40 2.88 1.14; O 3.24 0.91 0.82; H -2.88 -0.54 -1.86; O 2.80 -1.35 -1.72"}, "highest_top": {"distance_from_the_lowest_site_Å": 3.9, "film's_bonds_changed_since_then": {"broken": {"C–H": 1}, "made": {"Si–C": 1, "C–H": 1}}, "neighbours_Å": "H 1.53, O 2.34, O 2.43, C 2.74", "guest's_Bader_charge_e": 0.65, "cell's_moment_μB": 2.0, "guest's_Hirshfeld_moment_μB": 1.98, "highest_filled_level": {"over_the_film's_valence_edge_eV": -0.3, "share_on_the_guest": 0.46}, "lowest_empty_level": {"over_the_film's_valence_edge_eV": 1.09, "share_on_the_guest": 0.77}, "film's_strain_energy_eV": 6.11, "atoms_within_3.6_Å_of_the_guest_xyz": "H 0.77 -0.72 1.11; O -1.30 1.47 1.28; O 1.23 1.91 0.86; C -2.10 -1.73 0.36; H -2.62 -1.12 -0.38; O -2.30 1.54 -0.99; H -1.54 -2.50 -0.21; Si -0.13 2.74 1.18; H -1.43 -0.57 -2.72; Si -2.81 1.73 0.53; O 3.13 0.24 1.25; Si 2.51 1.57 1.88"}, "hops": [{"top_eV": 1.14, "top_is": "the highest point of a pull or a band, as no saddle converged", "neighbours_at_the_top_Å": "H 1.54, C 1.81, H 2.29, Si 2.42", "next_site_eV": 0.81, "neighbours_there_Å": "H 1.54, C 1.80, H 2.07, H 2.20, Si 2.41", "guest_moves_Å": 1.8, "film's_largest_move_Å": 2.3}, {"top_eV": 1.45, "top_is": "the highest point of a pull or a band, as no saddle converged", "neighbours_at_the_top_Å": "H 1.53, H 1.63, C 1.98, H 2.25", "next_site_eV": 0.32, "neighbours_there_Å": "H 1.52, H 1.53, C 2.03, C 2.07, O 2.36, O 2.57", "guest_moves_Å": 1.4, "film's_largest_move_Å": 2.6}, {"top_eV": 1.31, "top_is": "the highest point of a pull or a band, as no saddle converged", "neighbours_at_the_top_Å": "H 1.51, H 1.53, C 2.11, C 2.14, O 2.34", "next_site_eV": 0.85, "neighbours_there_Å": "H 1.53, H 1.80, C 2.10, O 2.15, O 2.37", "guest_moves_Å": 1.6, "film's_largest_move_Å": 3.2}, {"top_eV": 2.89, "top_is": "the highest point of a pull or a band, as no saddle converged", "neighbours_at_the_top_Å": "H 1.72, O 2.09, O 2.23, H 2.31", "next_site_eV": 1.43, "neighbours_there_Å": "H 1.52, H 1.74, C 1.88, O 2.08", "guest_moves_Å": 1.0, "film's_largest_move_Å": 2.7}, {"top_is": "the highest point of a pull or a band, as no saddle converged", "neighbours_at_the_top_Å": "H 1.53, O 2.34, O 2.43, C 2.74", "next_site_eV": 0.59, "neighbours_there_Å": "H 1.52, H 1.54, C 1.83, O 2.27, O 2.38", "guest_moves_Å": 0.4, "film's_largest_move_Å": 2.4}, {"top_eV": 4.26, "top_is": "the highest point of a pull or a band, as no saddle converged", "neighbours_at_the_top_Å": "H 1.53, H 1.54, C 1.89, H 2.00, O 2.42, Si 2.62", "next_site_eV": 2.83, "neighbours_there_Å": "H 1.55, H 1.56, C 1.81, H 1.97, O 2.35", "guest_moves_Å": 6.8, "film's_largest_move_Å": 6.5, "lesser_sites_passed": 5}], "film's_bonds_changed_at_the_end": {"broken": {"C–H": 2}, "made": {"Si–C": 1, "C–H": 1}}, "lasting_change_in_the_film_eV": 4.48}}, "cell 3": {"search": "3 paths that a learned potential proposed, 301 pulls (79 of them drawing together atoms of the film that had lost a bond) and 5 bands met 251 sites and 16 converged saddles, in 17,929 force calls, of which the last 7,753 gained little or nothing.", "barrier_eV": {"r²SCAN+rVV10": 5.11, "PBEsol": 4.98, "HSE06": 5.14, "DD-PBE0": 5.29}, "r²SCAN": {"lowest_site": {"film's_bonds_changed": {"broken": {"Si–C": 1, "C–H": 1}}, "neighbours_Å": "H 1.53, C 1.82, O 2.25, Si 2.33, O 2.41, O 2.47", "guest's_Bader_charge_e": 0.07, "cell's_moment_μB": 0, "highest_filled_level": {"over_the_film's_valence_edge_eV": -0.24, "share_on_the_guest": 0.65}, "lowest_empty_level": {"over_the_film's_valence_edge_eV": 2.7, "share_on_the_guest": 0.35}, "film's_strain_energy_eV": 8.59, "atoms_within_3.6_Å_of_the_guest_xyz": "H 0.99 -0.58 -1.02; C 1.37 -0.12 1.19; O -1.53 -1.62 0.29; Si 1.04 1.98 -0.66; O -1.86 0.58 1.41; O -1.82 0.64 -1.55; H 1.18 0.05 2.26; H 2.40 -0.37 0.94; Si -2.74 -0.75 1.01; O 0.04 2.52 -1.84; Si -0.90 1.48 -2.64; O 1.02 3.03 0.60; Si -1.13 -3.22 0.44; O 2.54 1.95 -1.27; O 0.01 0.42 -3.44; Si -1.64 1.30 2.88"}, "highest_top": {"distance_from_the_lowest_site_Å": 9.2, "film's_bonds_changed_since_then": {"made": {"Si–C": 1}}, "neighbours_Å": "H 1.53, H 1.79, C 1.85, O 2.15, O 2.66", "guest's_Bader_charge_e": 0.57, "cell's_moment_μB": 0, "highest_filled_level": {"over_the_film's_valence_edge_eV": 1.2, "share_on_the_guest": 0.58}, "lowest_empty_level": {"over_the_film's_valence_edge_eV": 3.14, "share_on_the_guest": 0.44}, "film's_strain_energy_eV": 9.61, "atoms_within_3.6_Å_of_the_guest_xyz": "H 0.22 -1.50 -0.23; H -1.41 0.11 -1.10; C -1.83 -0.23 0.09; O 0.94 0.00 1.93; H -2.26 -1.23 -0.09; O 2.19 0.63 -1.38; Si -0.10 1.10 2.75; O -0.79 2.69 -0.99; O -1.62 0.61 2.53; O 0.11 2.48 1.91; Si -2.82 0.90 1.42; H 2.31 -2.40 0.42; H -0.96 -2.15 2.41; Si 1.64 0.46 -2.93; Si 2.04 -1.13 2.49; O 0.40 1.48 -3.12"}, "hops": [{"top_eV": 2.36, "top_is": "the highest point of a pull or a band, as no saddle converged", "neighbours_at_the_top_Å": "H 1.53, C 1.92, O 2.09, O 2.62", "next_site_eV": 0.87, "neighbours_there_Å": "H 1.52, H 1.55, C 1.81, O 2.26, O 2.36", "guest_moves_Å": 1.6, "film's_largest_move_Å": 3.8}, {"top_eV": 1.31, "neighbours_at_the_top_Å": "H 1.53, H 1.54, C 1.82, O 2.51, O 2.55, O 2.63", "next_site_eV": 0.71, "neighbours_there_Å": "H 1.53, H 1.55, C 1.83, O 2.41, O 2.45, O 2.53", "guest_moves_Å": 2.1, "film's_largest_move_Å": 3.8}, {"top_eV": 2.15, "top_is": "the highest point of a pull or a band, as no saddle converged", "neighbours_at_the_top_Å": "H 1.53, H 1.53, C 1.83, O 2.11, O 2.49", "next_site_eV": 0.78, "neighbours_there_Å": "H 1.54, H 1.56, C 1.81, O 2.26, O 2.54", "guest_moves_Å": 1.5, "film's_largest_move_Å": 2.2}, {"top_eV": 4.96, "neighbours_at_the_top_Å": "H 1.53, H 1.56, C 1.75, O 2.50", "next_site_eV": 3.99, "neighbours_there_Å": "H 1.53, H 1.54, C 1.82, O 2.46, O 2.49", "guest_moves_Å": 6.6, "film's_largest_move_Å": 6.4, "lesser_sites_passed": 5}, {"neighbours_at_the_top_Å": "H 1.53, H 1.79, C 1.85, O 2.15, O 2.66", "next_site_eV": 4.36, "neighbours_there_Å": "H 1.52, C 2.02, O 2.15, O 2.20, O 2.39", "guest_moves_Å": 0.5, "film's_largest_move_Å": 1.9}, {"top_eV": 4.76, "neighbours_at_the_top_Å": "H 1.52, C 2.03, O 2.06, O 2.35", "next_site_eV": 4.03, "neighbours_there_Å": "H 1.52, O 2.06, C 2.08, O 2.10, O 2.49", "guest_moves_Å": 1.0, "film's_largest_move_Å": 1.0}], "film's_bonds_changed_at_the_end": {"broken": {"Si–O": 1}, "made": {"Si–O": 1, "Si–C": 1}}, "lasting_change_in_the_film_eV": 3.48}}}, "doubts": ["Some of these results are doubtful; see the notes after them."], "notes_on_the_results": {"doubts": ["The highest top in cell 1 is the highest point of a pull or a band, as no saddle converged, so it's rough.", "In cell 1 a clearly lower chain goes 9.5 Å, so the barrier depends much on the distance that is asked.", "At the highest top in cell 2, the state in r²SCAN, r²SCAN+rVV10, PBEsol, HSE06 and DD-PBE0 has a moment of about 2 μB, but the structure was found with 0.", "The highest top in cell 2 is the highest point of a pull or a band, as no saddle converged, so it's rough.", "In cell 2 the single points put the barrier far from the search's own, so an electronic state probably differs.", "In cell 2 the guest leaves the film damaged, so a lower way probably exists, which may be a collective one.", "In the single step over the highest top in cell 2, one of the film's atoms moves 2.4 Å, and the guest only 0.4 Å. That may be what frees the guest, or a lower chain may avoid it.", "In cell 3 the guest leaves the film damaged, so a lower way probably exists, which may be a collective one."]}, "run_times": ["further relaxations at one charge, in r²SCAN at the searches' cutoff, in our DFT code, 3 runs (126 atoms): 124 to 176 s each on one H100.", "a stretch of the search for hops, in r²SCAN at the searches' cutoff, in our DFT code, 6 runs (126 atoms): 361 to 2,079 s each on one H100.", "searches for saddles and their ends with a learned potential, and not DFT, 6 runs (126 atoms): 691 to 936 s each on one shared H100.", "saddles from proposed paths, in r²SCAN at the searches' cutoff, in our DFT code, 3 runs (126 atoms): 94 to 348 s each on one H100.", "single points in r²SCAN, with the search for lower states, in our DFT code, 11 runs (125 to 126 atoms): 54 to 1,295 s each on 8 vCPUs (AMD EPYC 9755).", "single points in r²SCAN, then r²SCAN+rVV10, then PBEsol, with the search for lower states, in our DFT code, 8 runs (126 atoms): 196 to 802 s each on 8 vCPUs (AMD EPYC 9755).", "single points in HSE06, then DD-PBE0, with the search for lower states, in our DFT code, 8 runs (126 atoms): 31 to 57 s each on one H100.", "relaxations of the film with the guest taken out, in r²SCAN at the searches' cutoff, in our DFT code, 3 runs (125 atoms): 295 to 571 s each on 4 vCPUs (AMD EPYC 9755).", "bands that could complete a lower chain, in r²SCAN at the searches' cutoff, in our DFT code (126 atoms): 96 s on one H100."]}